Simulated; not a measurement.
{"formula": "BaCd2Ge2", "space_group": "I4/mmm", "property": "shifts of the vibrations at Γ with pressure", "method": {"name": "harmonic modes at Γ, from force constants by perturbation theory in r²SCAN, in cells with 2% less and more volume, with the shape and atoms relaxed", "program": "The DFT code, with our own scripts for the modes and their slopes", "known_error": "In our only test on a metal, Sb, the slope was nearly twice the measured one, while in 14 insulators without moments, half of 62 measured slopes, all under 10 cm⁻¹ per GPa, were met within 0.4."}, "notes": ["A Grüneisen parameter is −d ln ν/d ln V, and a slope is that times the frequency over the bulk modulus, both at zero pressure and 0 K.", "Under 50 cm⁻¹ neither a Grüneisen parameter nor a slope counts as a value, since a small error in the forces can change them much.", "In our tests, two codes' Grüneisen parameters differed by up to 0.15 for lines above 170 cm⁻¹, and mostly by up to 0.4 for those from 90 to 150, and none under 90 was compared. For a line near 90 cm⁻¹ that pressure softens fast, they were −5.9 and −4.4.", "In our tests on 20 non-magnetic metals in r²SCAN, 1.5 times the k-points along each axis changed the highest line's Grüneisen parameter by 3% or less in 18, and by 10 and 14% in the other two.", "The k-points can move a metal's low modes far: in our tests a denser mesh raised one by half in one metal, and made a large imaginary one real in another."], "caution": "Some of these results are doubtful; see the notes after them.", "structure": {"cell": {"a": 4.741, "c": 11.179}, "sites": [["Ba", "2a", 0, 0, 0], ["Cd", "4d", 0, 0.5, 0.25], ["Ge", "4e", 0, 0, 0.386]], "relaxed_in": "r²SCAN", "starting_structure": "a measured one from the Crystallography Open Database"}, "values": {"highest_mode_slope_cm-1_per_GPa": 8.1, "highest_mode_gruneisen_parameter": 1.96, "least_gruneisen_parameter_of_modes_from_50_cm-1": 1.4, "modes": [{"frequency_cm-1": 25, "symmetry": "Eg", "allowed_in": "Raman", "gruneisen_parameter": null, "slope_cm-1_per_GPa": null, "kinetic_energy_and_motion": "Ge 52%, Cd 48%"}, {"frequency_cm-1": 81, "symmetry": "A2u", "allowed_in": "infrared", "gruneisen_parameter": 2.1, "slope_cm-1_per_GPa": 3.3, "kinetic_energy_and_motion": "Ba 66%, Ge 31%"}, {"frequency_cm-1": 85, "symmetry": "Eu", "allowed_in": "infrared", "gruneisen_parameter": 2.2, "slope_cm-1_per_GPa": 3.6, "kinetic_energy_and_motion": "Ba 68%, Cd 31%"}, {"frequency_cm-1": 85, "symmetry": "B1g", "allowed_in": "Raman", "gruneisen_parameter": 1.8, "slope_cm-1_per_GPa": 2.9, "kinetic_energy_and_motion": "Cd 100%"}, {"frequency_cm-1": 131, "symmetry": "Eu", "allowed_in": "infrared", "gruneisen_parameter": 2.2, "slope_cm-1_per_GPa": 5.6, "kinetic_energy_and_motion": "Ge 70%, Cd 25%"}, {"frequency_cm-1": 146, "symmetry": "A2u", "allowed_in": "infrared", "gruneisen_parameter": 1.4, "slope_cm-1_per_GPa": 3.8, "kinetic_energy_and_motion": "Cd 52%, Ge 40%"}, {"frequency_cm-1": 149, "symmetry": "Eg", "allowed_in": "Raman", "gruneisen_parameter": 2.1, "slope_cm-1_per_GPa": 6.0, "kinetic_energy_and_motion": "Cd 52%, Ge 48%"}, {"frequency_cm-1": 213, "symmetry": "A1g", "allowed_in": "Raman", "gruneisen_parameter": 1.96, "slope_cm-1_per_GPa": 8.1, "kinetic_energy_and_motion": "Ge 100%; stretches Ge–Ge"}], "bulk_modulus_GPa": 52, "percent_change_of_axes_for_1_percent_of_volume": {"a": 0.32, "c": 0.36}}, "ground_state": {"method": "r²SCAN", "program": "dft", "energy_above_hull_meV_per_atom": 0, "magnetic_order": "none"}, "notes_on_the_results": {"notes": ["If it's really a metal, free electrons largely hide the infrared lines.", "A separate calculation of its harmonic spectrum, by frozen waves, found no imaginary mode at its own wavevectors."]}, "run_times": {"this_property": ["r²SCAN relaxation in a fixed cell, 7 runs (5 atoms, 864 k-points): from 5 s (1 step) to 10 s (2 steps) on 16 vCPUs (Intel Xeon), summing to 56 s.", "r²SCAN DFPT Γ-point phonons with their ground state, 3 runs (5 atoms, 864 k-points): 2.8 to 4.0 min each on 16 vCPUs (Intel Xeon), summing to 10 min.", "Together these used 3.0 vCPU-hours."]}}